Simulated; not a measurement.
{"series": "Oxygen vacancies in amorphous In–Si oxide (In:Si = 5:1)", "what_changes": "the site, named by the metals about the O that was taken out", "about": "These values are gathered from the members' own records, and the series may have further members that aren't given here. A pair of members is compared in the methods that have both. The methods disagree on it if two put it in opposite orders, each by more than any stated margin, and it's otherwise too close to tell if one is within that margin. Signs are counted likewise. A percentage is null where the mean size is within the margin. Agreement between methods doesn't show that they're right.", "quantities": [{"quantity": "the level (+2/0) from the conduction edge, in eV", "methods_and_checks": ["Plane-wave PAW DFT, in periodic amorphous cells of 52 to 72 metal atoms that a learned potential quenched and r²SCAN relaxed. r²SCAN found the structures, and the hybrids are single points there. DD-PBE0 has 1/ε∞ of exact exchange, and HISS is a double range-separated hybrid. \"HSE06, relaxed\" is no single point, but has each structure converged again in HSE06. At each charge DFT relaxed starting structures about the site, and for a full shell that stayed there a learned potential proposed more. The lowest form at the site was taken, which needn't be the lowest in the cell. Where hops were searched, it then settled, step by step, into any lower minimum that it reaches with its electrons kept, either over less than 0.2 eV or, if that minimum is no hop away, by a way no higher than its lowest hop. Values are for the settled form unless they say otherwise. A vacancy lies at that O site of the perfect film which is left over when all O are matched to those by the least movement, so it can move while trapped electrons stay on some of the same metals. An ionised one often settles at another site, and its main level then includes that move. Annealing, which wasn't done, would let an ionised one find lower sites and the glass close up further about it, and so raise its levels. Where no other start held two electrons, some moved metals or an O by 1 to 3 Å to make room for them, and how fast such a form arises is unknown. A formation energy has the Fermi level at the conduction edge, counts O from ½O₂ and H from ½H₂ at rest, and has Kumagai and Oba's correction for a charge's images. A level (q/q′) is the Fermi level at which those charges tie. Levels are counted from the same method's conduction edge in the perfect cell, with its atoms at rest, so a negative one is in the gap and a positive one in the band. A site that has no such form, as one that traps nothing, has no value. A random sample of defects was repeated, across some tens of amorphous oxides of In or Sn with various other cations. From each method's conduction edge, 136 levels lay on average 0.53 eV higher in r²SCAN than in the RPA with G₀W₀'s edge, and 0.38 higher in HSE06 (20 and 14% of G₀W₀'s gap). DD-PBE0's and HISS's differed from the RPA's by 2 and 4% of it (root mean squares), though their gaps are 19 and 23% wider. None of those was a one-electron level, or that of a hydroxyl's own search. Shallow forms may ionise in a larger cell. Nothing that this method gives for defects in this film has been checked against measurements. Against six measured amorphous oxides with Sn or Mg, HSE06's gaps were on average 31% too narrow, and HISS's and DD-PBE0's 12 and 15% off (root mean squares). What follows is of the same method in oxides of In, Ga and Zn alone. We found no measured thermodynamic level or formation energy of this defect in an amorphous film, so those and their trends with composition are unchecked. In crystalline ZnO, each method makes the vacancy deep, with no stable +1 charge, as is observed. Its filled level's depth there was 32% (1.0 eV) less than its absorption peak's energy in HSE06, which misses our bar of 0.8 eV, and 9 to 11% less in DD-PBE0 and HISS. With no bar set, 53 neutral vacancies' filled levels in amorphous InGaZnO₄ were compared with the mean optical depths of states in two sorts of transistor, which were put down to vacancies only by comparison with DFT. On average HSE06's were 17 and 31% too shallow, DD-PBE0's 36 and 13% too deep, and HISS's within 15%. HSE06's gap of amorphous InGaZnO₄ is 21% under measured ones, and DD-PBE0's and HISS's are 8 to 9% over."], "members": [{"member": "cell 1, site 109 (In4)", "r²SCAN": -0.16, "HSE06": -0.31, "DD-PBE0": -0.69, "HSE06, relaxed": -0.38}, {"member": "cell 1, site 111 (In4)", "note": "Its trapped form is shallow in r²SCAN.", "r²SCAN": 0.38, "DD-PBE0": -0.07, "HISS": 0.09, "HSE06, relaxed": 0.23}, {"member": "cell 1, site 67 (In2Si)", "r²SCAN": 1.35, "HSE06": 1.23, "DD-PBE0": 0.85, "HISS": 0.95, "HSE06, relaxed": 1.19}, {"member": "cell 1, site 68 (In2Si)", "r²SCAN": 1.47, "HSE06": 1.35, "DD-PBE0": 0.98, "HISS": 1.11, "HSE06, relaxed": 1.29}, {"member": "cell 2, site 101 (In2Si)", "note": "Its defect led to a lower form of the cell.", "r²SCAN": 1.02, "HSE06": 0.87, "HISS": 0.56, "HSE06, relaxed": 0.84}, {"member": "cell 2, site 145 (In2Si)", "r²SCAN": 1.48, "HSE06": 1.3, "DD-PBE0": 0.92, "HISS": 1.02, "HSE06, relaxed": 1.23}, {"member": "cell 2, site 64 (In4)", "note": "Its trapped form is shallow in r²SCAN.", "r²SCAN": 0.91, "HSE06": 0.83, "DD-PBE0": 0.46, "HISS": 0.64, "HSE06, relaxed": 0.76}, {"member": "cell 2, site 80 (In2Si)", "r²SCAN": 1.32, "HSE06": 1.27, "DD-PBE0": 0.89, "HISS": 1.05, "HSE06, relaxed": 1.21}, {"member": "cell 3, site 143 (In4)", "r²SCAN": 0.1, "HSE06": -0.06, "DD-PBE0": -0.44, "HISS": -0.28, "HSE06, relaxed": -0.1}, {"member": "cell 3, site 75 (In4)", "note": "Its trapped form is shallow in r²SCAN.", "r²SCAN": 0.31, "HSE06": 0.15, "DD-PBE0": -0.22, "HISS": -0.11, "HSE06, relaxed": 0.11}, {"member": "cell 3, site 82 (In2Si)", "r²SCAN": 1.3, "HSE06": 1.13, "DD-PBE0": 0.74, "HISS": 0.86, "HSE06, relaxed": 1.1}, {"member": "cell 3, site 83 (In3)", "r²SCAN": 0.58, "HSE06": 0.47, "DD-PBE0": 0.1, "HISS": 0.23, "HSE06, relaxed": 0.43}, {"member": "cell 4, site 118 (In4)", "r²SCAN": 0.53, "HSE06": 0.31, "DD-PBE0": -0.08, "HISS": -0.03, "HSE06, relaxed": 0.26}, {"member": "cell 4, site 66 (In3)", "note": "In r²SCAN its lowest trapped form lost its electrons when relaxed further."}, {"member": "cell 4, site 76 (In2Si)", "DD-PBE0": 0.1, "HSE06, relaxed": 0.39}, {"member": "cell 4, site 80 (In2Si)", "r²SCAN": 0.64, "HSE06": 0.43, "DD-PBE0": 0.04, "HISS": 0.06, "HSE06, relaxed": 0.36}, {"member": "cell 5, site 101 (In2Si)", "r²SCAN": 0.47, "HSE06": 0.35, "DD-PBE0": -0.03, "HISS": 0.09, "HSE06, relaxed": 0.32}, {"member": "cell 5, site 121 (In3)", "r²SCAN": -0.11, "HSE06": -0.33, "DD-PBE0": -0.74, "HISS": -0.76}, {"member": "cell 5, site 129 (In2Si)", "r²SCAN": 0.46, "HSE06": 0.34, "DD-PBE0": -0.03, "HISS": 0.11}, {"member": "cell 5, site 87 (In2Si)", "r²SCAN": 0.73, "HSE06": 0.61, "DD-PBE0": 0.23, "HISS": 0.32, "HSE06, relaxed": 0.58}, {"member": "cell 6, site 103 (In3)", "note": "Its trapped form is shallow in r²SCAN.", "r²SCAN": 0.68, "HSE06": 0.47, "DD-PBE0": 0.08, "HISS": 0.13}, {"member": "cell 6, site 119 (In2Si)", "r²SCAN": 1.86, "HSE06": 1.67, "DD-PBE0": 1.29, "HISS": 1.39}, {"member": "cell 6, site 67 (In2Si)", "r²SCAN": 0.5, "HSE06": 0.33, "DD-PBE0": -0.06, "HISS": -0.01}, {"member": "cell 6, site 98 (In3)", "note": "Its trapped form is shallow in r²SCAN.", "r²SCAN": 0.35, "HSE06": 0.23, "DD-PBE0": -0.14, "HISS": -0.01}]}, {"quantity": "the level (+2/0) from the conduction edge once each charge has made the most downhill of its lowest few hops, if any, in eV", "methods_and_checks": ["Plane-wave PAW DFT, in periodic amorphous cells of 52 to 72 metal atoms that a learned potential quenched and r²SCAN relaxed. r²SCAN found the structures, and the hybrids are single points there. DD-PBE0 has 1/ε∞ of exact exchange, and HISS is a double range-separated hybrid. \"HSE06, relaxed\" is no single point, but has each structure converged again in HSE06. At each charge DFT relaxed starting structures about the site, and for a full shell that stayed there a learned potential proposed more. The lowest form at the site was taken, which needn't be the lowest in the cell. Where hops were searched, it then settled, step by step, into any lower minimum that it reaches with its electrons kept, either over less than 0.2 eV or, if that minimum is no hop away, by a way no higher than its lowest hop. Values are for the settled form unless they say otherwise. A vacancy lies at that O site of the perfect film which is left over when all O are matched to those by the least movement, so it can move while trapped electrons stay on some of the same metals. An ionised one often settles at another site, and its main level then includes that move. Annealing, which wasn't done, would let an ionised one find lower sites and the glass close up further about it, and so raise its levels. Where no other start held two electrons, some moved metals or an O by 1 to 3 Å to make room for them, and how fast such a form arises is unknown. A formation energy has the Fermi level at the conduction edge, counts O from ½O₂ and H from ½H₂ at rest, and has Kumagai and Oba's correction for a charge's images. A level (q/q′) is the Fermi level at which those charges tie. Levels are counted from the same method's conduction edge in the perfect cell, with its atoms at rest, so a negative one is in the gap and a positive one in the band. A site that has no such form, as one that traps nothing, has no value. A random sample of defects was repeated, across some tens of amorphous oxides of In or Sn with various other cations. From each method's conduction edge, 136 levels lay on average 0.53 eV higher in r²SCAN than in the RPA with G₀W₀'s edge, and 0.38 higher in HSE06 (20 and 14% of G₀W₀'s gap). DD-PBE0's and HISS's differed from the RPA's by 2 and 4% of it (root mean squares), though their gaps are 19 and 23% wider. None of those was a one-electron level, or that of a hydroxyl's own search. Shallow forms may ionise in a larger cell. Nothing that this method gives for defects in this film has been checked against measurements. Against six measured amorphous oxides with Sn or Mg, HSE06's gaps were on average 31% too narrow, and HISS's and DD-PBE0's 12 and 15% off (root mean squares). What follows is of the same method in oxides of In, Ga and Zn alone. We found no measured thermodynamic level or formation energy of this defect in an amorphous film, so those and their trends with composition are unchecked. In crystalline ZnO, each method makes the vacancy deep, with no stable +1 charge, as is observed. Its filled level's depth there was 32% (1.0 eV) less than its absorption peak's energy in HSE06, which misses our bar of 0.8 eV, and 9 to 11% less in DD-PBE0 and HISS. With no bar set, 53 neutral vacancies' filled levels in amorphous InGaZnO₄ were compared with the mean optical depths of states in two sorts of transistor, which were put down to vacancies only by comparison with DFT. On average HSE06's were 17 and 31% too shallow, DD-PBE0's 36 and 13% too deep, and HISS's within 15%. HSE06's gap of amorphous InGaZnO₄ is 21% under measured ones, and DD-PBE0's and HISS's are 8 to 9% over."], "members": [{"member": "cell 1, site 109 (In4)", "r²SCAN": 0.28, "HSE06": 0.1, "DD-PBE0": -0.28, "HISS": -0.24, "HSE06, relaxed": 0.04}, {"member": "cell 1, site 111 (In4)", "note": "Its trapped form is shallow in r²SCAN.", "r²SCAN": 0.82, "HSE06": 0.7, "DD-PBE0": 0.35, "HISS": 0.52, "HSE06, relaxed": 0.66}, {"member": "cell 1, site 67 (In2Si)", "r²SCAN": 0.36, "DD-PBE0": -0.18, "HISS": -0.11, "HSE06, relaxed": 0.18}, {"member": "cell 1, site 68 (In2Si)", "r²SCAN": 1.47, "HSE06": 1.35, "DD-PBE0": 0.98, "HISS": 1.11, "HSE06, relaxed": 1.29}, {"member": "cell 2, site 101 (In2Si)", "note": "Its defect led to a lower form of the cell.", "r²SCAN": 0.93, "HSE06": 0.83, "DD-PBE0": 0.45, "HISS": 0.56, "HSE06, relaxed": 0.79}, {"member": "cell 2, site 145 (In2Si)", "r²SCAN": 1.48, "HSE06": 1.3, "DD-PBE0": 0.92, "HISS": 1.02, "HSE06, relaxed": 1.23}, {"member": "cell 2, site 64 (In4)", "note": "Its trapped form is shallow in r²SCAN.", "r²SCAN": 0.91, "HSE06": 0.83, "DD-PBE0": 0.46, "HISS": 0.64, "HSE06, relaxed": 0.76}, {"member": "cell 2, site 80 (In2Si)", "r²SCAN": 1.69, "HSE06": 1.57, "DD-PBE0": 1.19, "HISS": 1.33, "HSE06, relaxed": 1.51}, {"member": "cell 3, site 143 (In4)", "r²SCAN": 0.6, "HSE06": 0.47, "DD-PBE0": 0.11, "HISS": 0.3, "HSE06, relaxed": 0.41}, {"member": "cell 3, site 75 (In4)", "note": "Its trapped form is shallow in r²SCAN.", "r²SCAN": 0.45, "HSE06": 0.23, "DD-PBE0": -0.17, "HISS": -0.13, "HSE06, relaxed": 0.2}, {"member": "cell 3, site 82 (In2Si)", "r²SCAN": 1.3, "HSE06": 1.13, "DD-PBE0": 0.74, "HISS": 0.86, "HSE06, relaxed": 1.1}, {"member": "cell 3, site 83 (In3)", "r²SCAN": 0.58, "HSE06": 0.47, "DD-PBE0": 0.1, "HISS": 0.23, "HSE06, relaxed": 0.43}, {"member": "cell 4, site 118 (In4)", "r²SCAN": 0.53, "HSE06": 0.31, "DD-PBE0": -0.08, "HISS": -0.03, "HSE06, relaxed": 0.26}, {"member": "cell 4, site 76 (In2Si)", "r²SCAN": 0.85, "HSE06": 0.75, "DD-PBE0": 0.39, "HISS": 0.55}, {"member": "cell 4, site 80 (In2Si)", "r²SCAN": 1.32, "HSE06": 1.09, "DD-PBE0": 0.7, "HISS": 0.76, "HSE06, relaxed": 1.03}, {"member": "cell 5, site 101 (In2Si)", "r²SCAN": 0.78, "HSE06": 0.69, "DD-PBE0": 0.32, "HISS": 0.47, "HSE06, relaxed": 0.65}, {"member": "cell 5, site 121 (In3)", "r²SCAN": -0.02, "HSE06": -0.15, "DD-PBE0": -0.55, "HISS": -0.5, "HSE06, relaxed": -0.17}, {"member": "cell 5, site 129 (In2Si)", "r²SCAN": 0.46, "HSE06": 0.34, "DD-PBE0": -0.03, "HISS": 0.11}, {"member": "cell 5, site 87 (In2Si)", "r²SCAN": 1.1, "HSE06": 0.95, "DD-PBE0": 0.56, "HISS": 0.64, "HSE06, relaxed": 0.92}, {"member": "cell 6, site 103 (In3)", "note": "Its trapped form is shallow in r²SCAN.", "r²SCAN": 0.2, "HSE06": -0.04, "DD-PBE0": -0.45, "HISS": -0.45}, {"member": "cell 6, site 119 (In2Si)", "r²SCAN": 0.98, "HSE06": 0.82, "DD-PBE0": 0.43, "HISS": 0.55}, {"member": "cell 6, site 67 (In2Si)", "r²SCAN": 0.5, "HSE06": 0.33, "DD-PBE0": -0.06, "HISS": -0.01}, {"member": "cell 6, site 98 (In3)", "note": "Its trapped form is shallow in r²SCAN."}]}, {"quantity": "the level (+2/0) from the conduction edge with both charges at the chosen site, before any settling elsewhere, in eV", "methods_and_checks": ["Plane-wave PAW DFT, in periodic amorphous cells of 52 to 72 metal atoms that a learned potential quenched and r²SCAN relaxed. r²SCAN found the structures, and the hybrids are single points there. DD-PBE0 has 1/ε∞ of exact exchange, and HISS is a double range-separated hybrid. \"HSE06, relaxed\" is no single point, but has each structure converged again in HSE06. At each charge DFT relaxed starting structures about the site, and for a full shell that stayed there a learned potential proposed more. The lowest form at the site was taken, which needn't be the lowest in the cell. Where hops were searched, it then settled, step by step, into any lower minimum that it reaches with its electrons kept, either over less than 0.2 eV or, if that minimum is no hop away, by a way no higher than its lowest hop. Values are for the settled form unless they say otherwise. A vacancy lies at that O site of the perfect film which is left over when all O are matched to those by the least movement, so it can move while trapped electrons stay on some of the same metals. An ionised one often settles at another site, and its main level then includes that move. Annealing, which wasn't done, would let an ionised one find lower sites and the glass close up further about it, and so raise its levels. Where no other start held two electrons, some moved metals or an O by 1 to 3 Å to make room for them, and how fast such a form arises is unknown. A formation energy has the Fermi level at the conduction edge, counts O from ½O₂ and H from ½H₂ at rest, and has Kumagai and Oba's correction for a charge's images. A level (q/q′) is the Fermi level at which those charges tie. Levels are counted from the same method's conduction edge in the perfect cell, with its atoms at rest, so a negative one is in the gap and a positive one in the band. A site that has no such form, as one that traps nothing, has no value. A random sample of defects was repeated, across some tens of amorphous oxides of In or Sn with various other cations. From each method's conduction edge, 136 levels lay on average 0.53 eV higher in r²SCAN than in the RPA with G₀W₀'s edge, and 0.38 higher in HSE06 (20 and 14% of G₀W₀'s gap). DD-PBE0's and HISS's differed from the RPA's by 2 and 4% of it (root mean squares), though their gaps are 19 and 23% wider. None of those was a one-electron level, or that of a hydroxyl's own search. Shallow forms may ionise in a larger cell. Nothing that this method gives for defects in this film has been checked against measurements. Against six measured amorphous oxides with Sn or Mg, HSE06's gaps were on average 31% too narrow, and HISS's and DD-PBE0's 12 and 15% off (root mean squares). What follows is of the same method in oxides of In, Ga and Zn alone. We found no measured thermodynamic level or formation energy of this defect in an amorphous film, so those and their trends with composition are unchecked. In crystalline ZnO, each method makes the vacancy deep, with no stable +1 charge, as is observed. Its filled level's depth there was 32% (1.0 eV) less than its absorption peak's energy in HSE06, which misses our bar of 0.8 eV, and 9 to 11% less in DD-PBE0 and HISS. With no bar set, 53 neutral vacancies' filled levels in amorphous InGaZnO₄ were compared with the mean optical depths of states in two sorts of transistor, which were put down to vacancies only by comparison with DFT. On average HSE06's were 17 and 31% too shallow, DD-PBE0's 36 and 13% too deep, and HISS's within 15%. HSE06's gap of amorphous InGaZnO₄ is 21% under measured ones, and DD-PBE0's and HISS's are 8 to 9% over."], "members": [{"member": "cell 1, site 109 (In4)", "r²SCAN": -0.16, "HSE06": -0.31, "DD-PBE0": -0.69, "HSE06, relaxed": -0.38}, {"member": "cell 1, site 111 (In4)", "note": "Its trapped form is shallow in r²SCAN.", "r²SCAN": 0.32, "DD-PBE0": -0.14, "HISS": 0.0, "HSE06, relaxed": 0.15}, {"member": "cell 1, site 68 (In2Si)", "r²SCAN": 1.47, "HSE06": 1.35, "DD-PBE0": 0.98, "HISS": 1.11, "HSE06, relaxed": 1.29}, {"member": "cell 2, site 101 (In2Si)", "note": "Its defect led to a lower form of the cell.", "r²SCAN": 0.78, "HSE06": 0.53, "DD-PBE0": 0.14, "HISS": 0.15, "HSE06, relaxed": 0.46}, {"member": "cell 2, site 145 (In2Si)", "r²SCAN": 1.48, "HSE06": 1.3, "DD-PBE0": 0.92, "HISS": 1.02, "HSE06, relaxed": 1.23}, {"member": "cell 2, site 80 (In2Si)", "r²SCAN": 1.09, "HSE06": 0.94, "DD-PBE0": 0.55, "HISS": 0.64, "HSE06, relaxed": 0.89}, {"member": "cell 3, site 143 (In4)", "r²SCAN": 0.1, "HSE06": -0.06, "DD-PBE0": -0.44, "HISS": -0.28, "HSE06, relaxed": -0.1}, {"member": "cell 3, site 75 (In4)", "note": "Its trapped form is shallow in r²SCAN.", "r²SCAN": 0.14, "HSE06": -0.01, "DD-PBE0": -0.39, "HISS": -0.26, "HSE06, relaxed": -0.05}, {"member": "cell 3, site 82 (In2Si)", "r²SCAN": 1.3, "HSE06": 1.13, "DD-PBE0": 0.74, "HISS": 0.86, "HSE06, relaxed": 1.1}, {"member": "cell 3, site 83 (In3)", "r²SCAN": 0.58, "HSE06": 0.47, "DD-PBE0": 0.1, "HISS": 0.23, "HSE06, relaxed": 0.43}, {"member": "cell 4, site 118 (In4)", "r²SCAN": -0.12, "HSE06": -0.31, "DD-PBE0": -0.69, "HISS": -0.61, "HSE06, relaxed": -0.36}, {"member": "cell 4, site 76 (In2Si)", "DD-PBE0": 0.1, "HSE06, relaxed": 0.39}, {"member": "cell 4, site 80 (In2Si)", "r²SCAN": 0.64, "HSE06": 0.43, "DD-PBE0": 0.04, "HISS": 0.06, "HSE06, relaxed": 0.36}, {"member": "cell 5, site 101 (In2Si)", "r²SCAN": 0.31, "HSE06": 0.17, "HISS": -0.13, "HSE06, relaxed": 0.13}, {"member": "cell 5, site 121 (In3)", "r²SCAN": -0.11, "HSE06": -0.33, "DD-PBE0": -0.74, "HISS": -0.76}, {"member": "cell 5, site 129 (In2Si)", "r²SCAN": 0.46, "HSE06": 0.34, "DD-PBE0": -0.03, "HISS": 0.11}, {"member": "cell 5, site 87 (In2Si)", "r²SCAN": 0.73, "HSE06": 0.61, "DD-PBE0": 0.23, "HISS": 0.32, "HSE06, relaxed": 0.58}, {"member": "cell 6, site 103 (In3)", "note": "Its trapped form is shallow in r²SCAN.", "r²SCAN": 0.68, "HSE06": 0.47, "DD-PBE0": 0.08, "HISS": 0.13}, {"member": "cell 6, site 67 (In2Si)", "r²SCAN": 0.5, "HSE06": 0.33, "DD-PBE0": -0.06, "HISS": -0.01}, {"member": "cell 6, site 98 (In3)", "note": "Its trapped form is shallow in r²SCAN.", "r²SCAN": 0.35, "HSE06": 0.23, "DD-PBE0": -0.14, "HISS": -0.01}]}, {"quantity": "the formation energy at charge +2, in eV", "methods_and_checks": ["Plane-wave PAW DFT, in periodic amorphous cells of 52 to 72 metal atoms that a learned potential quenched and r²SCAN relaxed. r²SCAN found the structures, and the hybrids are single points there. DD-PBE0 has 1/ε∞ of exact exchange, and HISS is a double range-separated hybrid. \"HSE06, relaxed\" is no single point, but has each structure converged again in HSE06. At each charge DFT relaxed starting structures about the site, and for a full shell that stayed there a learned potential proposed more. The lowest form at the site was taken, which needn't be the lowest in the cell. Where hops were searched, it then settled, step by step, into any lower minimum that it reaches with its electrons kept, either over less than 0.2 eV or, if that minimum is no hop away, by a way no higher than its lowest hop. Values are for the settled form unless they say otherwise. A vacancy lies at that O site of the perfect film which is left over when all O are matched to those by the least movement, so it can move while trapped electrons stay on some of the same metals. An ionised one often settles at another site, and its main level then includes that move. Annealing, which wasn't done, would let an ionised one find lower sites and the glass close up further about it, and so raise its levels. Where no other start held two electrons, some moved metals or an O by 1 to 3 Å to make room for them, and how fast such a form arises is unknown. A formation energy has the Fermi level at the conduction edge, counts O from ½O₂ and H from ½H₂ at rest, and has Kumagai and Oba's correction for a charge's images. A level (q/q′) is the Fermi level at which those charges tie. Levels are counted from the same method's conduction edge in the perfect cell, with its atoms at rest, so a negative one is in the gap and a positive one in the band. A site that has no such form, as one that traps nothing, has no value. A random sample of defects was repeated, across some tens of amorphous oxides of In or Sn with various other cations. From each method's conduction edge, 136 levels lay on average 0.53 eV higher in r²SCAN than in the RPA with G₀W₀'s edge, and 0.38 higher in HSE06 (20 and 14% of G₀W₀'s gap). DD-PBE0's and HISS's differed from the RPA's by 2 and 4% of it (root mean squares), though their gaps are 19 and 23% wider. None of those was a one-electron level, or that of a hydroxyl's own search. Shallow forms may ionise in a larger cell. Nothing that this method gives for defects in this film has been checked against measurements. Against six measured amorphous oxides with Sn or Mg, HSE06's gaps were on average 31% too narrow, and HISS's and DD-PBE0's 12 and 15% off (root mean squares). What follows is of the same method in oxides of In, Ga and Zn alone. We found no measured thermodynamic level or formation energy of this defect in an amorphous film, so those and their trends with composition are unchecked. In crystalline ZnO, each method makes the vacancy deep, with no stable +1 charge, as is observed. Its filled level's depth there was 32% (1.0 eV) less than its absorption peak's energy in HSE06, which misses our bar of 0.8 eV, and 9 to 11% less in DD-PBE0 and HISS. With no bar set, 53 neutral vacancies' filled levels in amorphous InGaZnO₄ were compared with the mean optical depths of states in two sorts of transistor, which were put down to vacancies only by comparison with DFT. On average HSE06's were 17 and 31% too shallow, DD-PBE0's 36 and 13% too deep, and HISS's within 15%. HSE06's gap of amorphous InGaZnO₄ is 21% under measured ones, and DD-PBE0's and HISS's are 8 to 9% over."], "members": [{"member": "cell 1, site 109 (In4)", "r²SCAN": 3.76, "HSE06": 3.76, "DD-PBE0": 4.57, "HISS": 4.77, "HSE06, relaxed": 3.88}, {"member": "cell 1, site 111 (In4)", "r²SCAN": 2.24, "HSE06": 2.22, "DD-PBE0": 3.02, "HISS": 3.17, "HSE06, relaxed": 2.31}, {"member": "cell 1, site 67 (In2Si)", "note": "Its own metals are In4.", "r²SCAN": 1.35, "HSE06": 1.36, "DD-PBE0": 2.17, "HISS": 2.31, "HSE06, relaxed": 1.44}, {"member": "cell 1, site 68 (In2Si)", "r²SCAN": 2.08, "HSE06": 2.12, "DD-PBE0": 2.93, "HISS": 3.14, "HSE06, relaxed": 2.23}, {"member": "cell 2, site 101 (In2Si)", "note": "Its own metals are In4. Its defect led to a lower form of the cell.", "r²SCAN": 2.25, "HSE06": 2.37, "DD-PBE0": 3.22, "HISS": 3.48, "HSE06, relaxed": 2.42}, {"member": "cell 2, site 145 (In2Si)", "r²SCAN": 1.72, "HSE06": 1.88, "DD-PBE0": 2.7, "HISS": 2.94, "HSE06, relaxed": 1.99}, {"member": "cell 2, site 64 (In4)", "r²SCAN": 2.12, "HSE06": 2.05, "DD-PBE0": 2.87, "HISS": 3.0, "HSE06, relaxed": 2.16}, {"member": "cell 2, site 80 (In2Si)", "note": "Its own metals are In4.", "r²SCAN": 2.12, "HSE06": 2.05, "DD-PBE0": 2.87, "HISS": 3.01, "HSE06, relaxed": 2.16}, {"member": "cell 3, site 143 (In4)", "r²SCAN": 3.27, "HSE06": 3.4, "DD-PBE0": 4.23, "HISS": 4.39, "HSE06, relaxed": 3.42}, {"member": "cell 3, site 75 (In4)", "note": "Its own metals are In3.", "r²SCAN": 3.02, "HSE06": 3.06, "DD-PBE0": 3.89, "HISS": 4.07, "HSE06, relaxed": 3.14}, {"member": "cell 3, site 82 (In2Si)", "r²SCAN": 2.17, "HSE06": 2.3, "DD-PBE0": 3.13, "HISS": 3.31, "HSE06, relaxed": 2.36}, {"member": "cell 3, site 83 (In3)", "r²SCAN": 2.58, "HSE06": 2.64, "DD-PBE0": 3.46, "HISS": 3.67, "HSE06, relaxed": 2.71}, {"member": "cell 4, site 118 (In4)", "note": "Its own metals are In2Si.", "r²SCAN": 1.94, "HSE06": 2.14, "DD-PBE0": 2.98, "HISS": 3.33, "HSE06, relaxed": 2.25}, {"member": "cell 4, site 66 (In3)", "r²SCAN": 2.12, "HSE06": 2.32, "DD-PBE0": 3.16, "HISS": 3.48, "HSE06, relaxed": 2.44}, {"member": "cell 4, site 76 (In2Si)", "r²SCAN": 3.66, "HSE06": 3.74, "DD-PBE0": 4.56, "HISS": 4.77, "HSE06, relaxed": 3.89}, {"member": "cell 4, site 80 (In2Si)", "r²SCAN": 3.59, "HSE06": 3.71, "DD-PBE0": 4.56, "HISS": 4.9, "HSE06, relaxed": 3.86}, {"member": "cell 5, site 101 (In2Si)", "note": "Its own metals are In4.", "r²SCAN": 3.22, "HSE06": 3.27, "DD-PBE0": 4.1, "HISS": 4.32, "HSE06, relaxed": 3.33}, {"member": "cell 5, site 121 (In3)", "r²SCAN": 3.55, "HSE06": 3.87, "DD-PBE0": 4.73, "HISS": 5.17, "HSE06, relaxed": 3.95}, {"member": "cell 5, site 129 (In2Si)", "r²SCAN": 2.72, "HSE06": 2.75, "DD-PBE0": 3.52, "HISS": 3.57}, {"member": "cell 5, site 87 (In2Si)", "r²SCAN": 3.1, "HSE06": 3.25, "DD-PBE0": 4.1, "HISS": 4.43, "HSE06, relaxed": 3.3}, {"member": "cell 6, site 103 (In3)", "r²SCAN": 1.76, "HSE06": 1.95, "DD-PBE0": 2.8, "HISS": 3.08}, {"member": "cell 6, site 119 (In2Si)", "note": "Its own metals are In3.", "r²SCAN": 1.28, "HSE06": 1.37, "DD-PBE0": 2.19, "HISS": 2.34, "HSE06, relaxed": 1.41}, {"member": "cell 6, site 67 (In2Si)", "r²SCAN": 2.87, "HSE06": 2.82, "DD-PBE0": 3.62, "HISS": 3.68, "HSE06, relaxed": 2.92}, {"member": "cell 6, site 98 (In3)", "r²SCAN": 2.58, "HSE06": 2.69, "DD-PBE0": 3.53, "HISS": 3.81}], "agreement": {"margin": 0.05, "all methods": {"on_each_member's_sign": {"agree": 24, "disagree": 0}, "on_each_pair's_order": {"agree": 239, "disagree": 16, "too_close_to_tell": 21}}, "HSE06 against r²SCAN": {"on_each_member's_sign": {"agree": 24, "disagree": 0}, "on_each_pair's_order": {"agree": 249, "disagree": 6, "too_close_to_tell": 21}, "mean_difference": 0.0842, "mean_absolute_difference_as_percent_of_the_mean_size": 4.0, "mean_absolute_difference_in_changes_between_members_as_percent_of_their_mean_size": 12.9}, "DD-PBE0 against r²SCAN": {"on_each_member's_sign": {"agree": 24, "disagree": 0}, "on_each_pair's_order": {"agree": 248, "disagree": 6, "too_close_to_tell": 22}, "mean_difference": 0.91, "mean_absolute_difference_as_percent_of_the_mean_size": 35.8, "mean_absolute_difference_in_changes_between_members_as_percent_of_their_mean_size": 15.0}, "HISS against r²SCAN": {"on_each_member's_sign": {"agree": 24, "disagree": 0}, "on_each_pair's_order": {"agree": 239, "disagree": 16, "too_close_to_tell": 21}, "mean_difference": 1.13, "mean_absolute_difference_as_percent_of_the_mean_size": 44.3, "mean_absolute_difference_in_changes_between_members_as_percent_of_their_mean_size": 26.7}, "HSE06, relaxed against r²SCAN": {"on_each_member's_sign": {"agree": 21, "disagree": 0}, "on_each_pair's_order": {"agree": 185, "disagree": 5, "too_close_to_tell": 20}, "mean_difference": 0.17, "mean_absolute_difference_as_percent_of_the_mean_size": 6.6, "mean_absolute_difference_in_changes_between_members_as_percent_of_their_mean_size": 12.8}}}, {"quantity": "the formation energy at charge 0, in eV", "methods_and_checks": ["Plane-wave PAW DFT, in periodic amorphous cells of 52 to 72 metal atoms that a learned potential quenched and r²SCAN relaxed. r²SCAN found the structures, and the hybrids are single points there. DD-PBE0 has 1/ε∞ of exact exchange, and HISS is a double range-separated hybrid. \"HSE06, relaxed\" is no single point, but has each structure converged again in HSE06. At each charge DFT relaxed starting structures about the site, and for a full shell that stayed there a learned potential proposed more. The lowest form at the site was taken, which needn't be the lowest in the cell. Where hops were searched, it then settled, step by step, into any lower minimum that it reaches with its electrons kept, either over less than 0.2 eV or, if that minimum is no hop away, by a way no higher than its lowest hop. Values are for the settled form unless they say otherwise. A vacancy lies at that O site of the perfect film which is left over when all O are matched to those by the least movement, so it can move while trapped electrons stay on some of the same metals. An ionised one often settles at another site, and its main level then includes that move. Annealing, which wasn't done, would let an ionised one find lower sites and the glass close up further about it, and so raise its levels. Where no other start held two electrons, some moved metals or an O by 1 to 3 Å to make room for them, and how fast such a form arises is unknown. A formation energy has the Fermi level at the conduction edge, counts O from ½O₂ and H from ½H₂ at rest, and has Kumagai and Oba's correction for a charge's images. A level (q/q′) is the Fermi level at which those charges tie. Levels are counted from the same method's conduction edge in the perfect cell, with its atoms at rest, so a negative one is in the gap and a positive one in the band. A site that has no such form, as one that traps nothing, has no value. A random sample of defects was repeated, across some tens of amorphous oxides of In or Sn with various other cations. From each method's conduction edge, 136 levels lay on average 0.53 eV higher in r²SCAN than in the RPA with G₀W₀'s edge, and 0.38 higher in HSE06 (20 and 14% of G₀W₀'s gap). DD-PBE0's and HISS's differed from the RPA's by 2 and 4% of it (root mean squares), though their gaps are 19 and 23% wider. None of those was a one-electron level, or that of a hydroxyl's own search. Shallow forms may ionise in a larger cell. Nothing that this method gives for defects in this film has been checked against measurements. Against six measured amorphous oxides with Sn or Mg, HSE06's gaps were on average 31% too narrow, and HISS's and DD-PBE0's 12 and 15% off (root mean squares). What follows is of the same method in oxides of In, Ga and Zn alone. We found no measured thermodynamic level or formation energy of this defect in an amorphous film, so those and their trends with composition are unchecked. In crystalline ZnO, each method makes the vacancy deep, with no stable +1 charge, as is observed. Its filled level's depth there was 32% (1.0 eV) less than its absorption peak's energy in HSE06, which misses our bar of 0.8 eV, and 9 to 11% less in DD-PBE0 and HISS. With no bar set, 53 neutral vacancies' filled levels in amorphous InGaZnO₄ were compared with the mean optical depths of states in two sorts of transistor, which were put down to vacancies only by comparison with DFT. On average HSE06's were 17 and 31% too shallow, DD-PBE0's 36 and 13% too deep, and HISS's within 15%. HSE06's gap of amorphous InGaZnO₄ is 21% under measured ones, and DD-PBE0's and HISS's are 8 to 9% over."], "members": [{"member": "cell 1, site 109 (In4)", "r²SCAN": 3.45, "HSE06": 3.14, "DD-PBE0": 3.19, "HISS": 3.53, "HSE06, relaxed": 3.11}, {"member": "cell 1, site 111 (In4)", "note": "Its trapped form is shallow in r²SCAN.", "r²SCAN": 2.99, "HSE06": 2.77, "DD-PBE0": 2.87, "HISS": 3.36, "HSE06, relaxed": 2.77}, {"member": "cell 1, site 67 (In2Si)", "r²SCAN": 4.05, "HSE06": 3.82, "DD-PBE0": 3.87, "HISS": 4.21, "HSE06, relaxed": 3.83}, {"member": "cell 1, site 68 (In2Si)", "r²SCAN": 5.01, "HSE06": 4.81, "DD-PBE0": 4.88, "HISS": 5.35, "HSE06, relaxed": 4.82}, {"member": "cell 2, site 101 (In2Si)", "note": "Its defect led to a lower form of the cell.", "r²SCAN": 4.3, "HSE06": 4.11, "DD-PBE0": 4.18, "HISS": 4.6, "HSE06, relaxed": 4.11}, {"member": "cell 2, site 145 (In2Si)", "r²SCAN": 4.67, "HSE06": 4.48, "DD-PBE0": 4.54, "HISS": 4.97, "HSE06, relaxed": 4.45}, {"member": "cell 2, site 64 (In4)", "note": "Its trapped form is shallow in r²SCAN.", "r²SCAN": 3.95, "HSE06": 3.7, "DD-PBE0": 3.79, "HISS": 4.27, "HSE06, relaxed": 3.69}, {"member": "cell 2, site 80 (In2Si)", "r²SCAN": 4.75, "HSE06": 4.59, "DD-PBE0": 4.66, "HISS": 5.11, "HSE06, relaxed": 4.58}, {"member": "cell 3, site 143 (In4)", "r²SCAN": 3.47, "HSE06": 3.27, "DD-PBE0": 3.36, "HISS": 3.83, "HSE06, relaxed": 3.22}, {"member": "cell 3, site 75 (In4)", "note": "Its trapped form is shallow in r²SCAN.", "r²SCAN": 3.65, "HSE06": 3.37, "DD-PBE0": 3.45, "HISS": 3.84, "HSE06, relaxed": 3.35}, {"member": "cell 3, site 82 (In2Si)", "r²SCAN": 4.77, "HSE06": 4.55, "DD-PBE0": 4.61, "HISS": 5.04, "HSE06, relaxed": 4.57}, {"member": "cell 3, site 83 (In3)", "r²SCAN": 3.74, "HSE06": 3.57, "DD-PBE0": 3.65, "HISS": 4.13, "HSE06, relaxed": 3.57}, {"member": "cell 4, site 118 (In4)", "r²SCAN": 3.01, "HSE06": 2.75, "DD-PBE0": 2.83, "HISS": 3.27, "HSE06, relaxed": 2.78}, {"member": "cell 4, site 76 (In2Si)", "r²SCAN": 4.9, "HSE06": 4.7, "DD-PBE0": 4.76, "HISS": 5.19, "HSE06, relaxed": 4.67}, {"member": "cell 4, site 80 (In2Si)", "r²SCAN": 4.88, "HSE06": 4.58, "DD-PBE0": 4.63, "HISS": 5.02, "HSE06, relaxed": 4.59}, {"member": "cell 5, site 101 (In2Si)", "r²SCAN": 4.16, "HSE06": 3.97, "DD-PBE0": 4.04, "HISS": 4.5, "HSE06, relaxed": 3.96}, {"member": "cell 5, site 121 (In3)", "r²SCAN": 3.33, "HSE06": 3.2, "DD-PBE0": 3.25, "HISS": 3.65, "HSE06, relaxed": 3.21}, {"member": "cell 5, site 129 (In2Si)", "r²SCAN": 3.64, "HSE06": 3.43, "DD-PBE0": 3.47, "HISS": 3.8, "HSE06, relaxed": 3.39}, {"member": "cell 5, site 87 (In2Si)", "r²SCAN": 4.57, "HSE06": 4.48, "DD-PBE0": 4.55, "HISS": 5.06, "HSE06, relaxed": 4.47}, {"member": "cell 6, site 103 (In3)", "note": "Its trapped form is shallow in r²SCAN.", "r²SCAN": 3.13, "HSE06": 2.89, "DD-PBE0": 2.96, "HISS": 3.35, "HSE06, relaxed": 2.87}, {"member": "cell 6, site 119 (In2Si)", "r²SCAN": 5.0, "HSE06": 4.71, "DD-PBE0": 4.76, "HISS": 5.12}, {"member": "cell 6, site 67 (In2Si)", "r²SCAN": 3.86, "HSE06": 3.48, "DD-PBE0": 3.49, "HISS": 3.66, "HSE06, relaxed": 3.47}, {"member": "cell 6, site 98 (In3)", "note": "Its trapped form is shallow in r²SCAN.", "r²SCAN": 3.28, "HSE06": 3.16, "DD-PBE0": 3.26, "HISS": 3.79, "HSE06, relaxed": 3.13}], "agreement": {"margin": 0.05, "all methods": {"on_each_member's_sign": {"agree": 23, "disagree": 0}, "on_each_pair's_order": {"agree": 221, "disagree": 12, "too_close_to_tell": 20}}, "HSE06 against r²SCAN": {"on_each_member's_sign": {"agree": 23, "disagree": 0}, "on_each_pair's_order": {"agree": 238, "disagree": 2, "too_close_to_tell": 13}, "mean_difference": -0.219, "mean_absolute_difference_as_percent_of_the_mean_size": 5.4, "mean_absolute_difference_in_changes_between_members_as_percent_of_their_mean_size": 9.4}, "DD-PBE0 against r²SCAN": {"on_each_member's_sign": {"agree": 23, "disagree": 0}, "on_each_pair's_order": {"agree": 237, "disagree": 3, "too_close_to_tell": 13}, "mean_difference": -0.153, "mean_absolute_difference_as_percent_of_the_mean_size": 3.8, "mean_absolute_difference_in_changes_between_members_as_percent_of_their_mean_size": 10.8}, "HISS against r²SCAN": {"on_each_member's_sign": {"agree": 23, "disagree": 0}, "on_each_pair's_order": {"agree": 222, "disagree": 11, "too_close_to_tell": 20}, "mean_difference": 0.265, "mean_absolute_difference_as_percent_of_the_mean_size": 7.0, "mean_absolute_difference_in_changes_between_members_as_percent_of_their_mean_size": 20.0}, "HSE06, relaxed against r²SCAN": {"on_each_member's_sign": {"agree": 22, "disagree": 0}, "on_each_pair's_order": {"agree": 218, "disagree": 2, "too_close_to_tell": 11}, "mean_difference": -0.225, "mean_absolute_difference_as_percent_of_the_mean_size": 5.7, "mean_absolute_difference_in_changes_between_members_as_percent_of_their_mean_size": 9.8}}}, {"quantity": "the barrier of the lowest hop found at charge +2 (the vacancy moves), in eV", "methods_and_checks": ["Plane-wave PAW DFT, in periodic amorphous cells of 52 to 72 metal atoms that a learned potential quenched and r²SCAN relaxed. r²SCAN found the structures, and the hybrids are single points there. DD-PBE0 has 1/ε∞ of exact exchange, and HISS is a double range-separated hybrid. \"HSE06, relaxed\" is no single point, but has each structure converged again in HSE06. At each charge DFT relaxed starting structures about the site, and for a full shell that stayed there a learned potential proposed more. The lowest form at the site was taken, which needn't be the lowest in the cell. Where hops were searched, it then settled, step by step, into any lower minimum that it reaches with its electrons kept, either over less than 0.2 eV or, if that minimum is no hop away, by a way no higher than its lowest hop. Values are for the settled form unless they say otherwise. A vacancy lies at that O site of the perfect film which is left over when all O are matched to those by the least movement, so it can move while trapped electrons stay on some of the same metals. An ionised one often settles at another site, and its main level then includes that move. Annealing, which wasn't done, would let an ionised one find lower sites and the glass close up further about it, and so raise its levels. Where no other start held two electrons, some moved metals or an O by 1 to 3 Å to make room for them, and how fast such a form arises is unknown. A hop moves an O or H by over 1.5 Å to another site, or changes what an H is bonded to. It keeps any trapped electrons at every minimum and saddle on its way, and in r²SCAN has a barrier back of at least 0.15 eV. Its barrier is r²SCAN's highest saddle over the start, with no zero-point energy or correction for images. Where it has several, those within 0.1 eV of that one were tested too, and some lower ones, as where its prefactor is large. Its rate adds the waiting time over any of them that lengthens the wait by a quarter or more in some method. An untested one may still be the slowest. A rate is along that one way, and counts no time in any minimum but the start. A hop's end may fall further. A single hop may be undone, so these aren't the activation energies of diffusion. A hop is a site's lowest of its sort in r²SCAN, even where the defect would sooner ionise. A site has no value where none of that sort was converged, and may have none where its search suggests a lower one, so those that have one needn't be typical. Nor has it one in a method in which the hop is shallow, with a filled level at its start or a counted saddle over the conduction edge or within 0.3 eV of it. A random sample of defects was repeated, across some tens of amorphous oxides of In or Sn with various other cations. Against the RPA at the same structures, 227 barriers differed by 14% of their mean in r²SCAN, 8% in HSE06, 7% in DD-PBE0 and 18% in HISS (root mean squares). On average r²SCAN's were 7% lower, and HISS's 7% higher. The following tests are of the same methods in amorphous In–Ga–Zn oxides, and not in this film. Converged again in cells eight times as large, in r²SCAN at the lower cutoff, 61 barriers moved by 0.10 eV (root mean square; 12% of their mean), and most where the defect rearranges the film widely. Nine more had saddles whose filled level lay over r²SCAN's conduction edge or within 0.3 eV of it, and at least four of those ionised. Even with their electrons kept at the defect, the nine fell by 25% on average (17% in HSE06 at those structures), and two by over 75%. Nothing that this method gives for defects in this film has been checked against measurements. Against six measured amorphous oxides with Sn or Mg, HSE06's gaps were on average 31% too narrow, and HISS's and DD-PBE0's 12 and 15% off (root mean squares). What follows is of the same method in oxides of In, Ga and Zn alone. We found no measured barrier or rate that is known to be this defect's, so these values are unchecked. Models of films' anneals and transistors' drift that were built on like calculations have missed their tests against measurements."], "members": [{"member": "cell 1, site 109 (In4)", "r²SCAN": 0.78, "HSE06": 0.77, "DD-PBE0": 0.78, "HISS": 0.8}, {"member": "cell 1, site 111 (In4)", "r²SCAN": 0.23, "HSE06": 0.33, "DD-PBE0": 0.35, "HISS": 0.46, "HSE06, relaxed": 0.36}, {"member": "cell 1, site 67 (In2Si)", "note": "Its own metals are In4.", "r²SCAN": 0.91, "HSE06": 0.78, "DD-PBE0": 0.78, "HISS": 0.71, "HSE06, relaxed": 0.79}, {"member": "cell 1, site 68 (In2Si)", "r²SCAN": 1.67, "HSE06": 1.88, "DD-PBE0": 1.94, "HISS": 2.16, "HSE06, relaxed": 1.87}, {"member": "cell 2, site 101 (In2Si)", "note": "Its own metals are In4. Its defect led to a lower form of the cell.", "HSE06": 0.43, "DD-PBE0": 0.44, "HISS": 0.47, "HSE06, relaxed": 0.46}, {"member": "cell 2, site 145 (In2Si)", "r²SCAN": 1.48, "HSE06": 1.47, "DD-PBE0": 1.5, "HISS": 1.61, "HSE06, relaxed": 1.45}, {"member": "cell 2, site 64 (In4)", "r²SCAN": 0.71, "HSE06": 0.74, "DD-PBE0": 0.74, "HISS": 0.77, "HSE06, relaxed": 0.72}, {"member": "cell 2, site 80 (In2Si)", "note": "Its own metals are In4. This hop was found by the search from another site of its cell, which reached the same start.", "r²SCAN": 0.71, "HSE06": 0.74, "DD-PBE0": 0.74, "HISS": 0.77, "HSE06, relaxed": 0.72}, {"member": "cell 3, site 143 (In4)", "r²SCAN": 0.31, "HSE06": 0.45, "HISS": 0.63, "HSE06, relaxed": 0.49}, {"member": "cell 3, site 75 (In4)", "note": "Its own metals are In3.", "r²SCAN": 0.5, "DD-PBE0": 0.64, "HISS": 0.73, "HSE06, relaxed": 0.59}, {"member": "cell 3, site 82 (In2Si)", "r²SCAN": 1.41, "HSE06": 1.45, "DD-PBE0": 1.47, "HISS": 1.57, "HSE06, relaxed": 1.48}, {"member": "cell 3, site 83 (In3)", "r²SCAN": 0.44, "DD-PBE0": 0.44, "HISS": 0.46, "HSE06, relaxed": 0.41}, {"member": "cell 4, site 118 (In4)", "note": "Its own metals are In2Si.", "r²SCAN": 0.55, "HSE06": 0.4}, {"member": "cell 4, site 66 (In3)", "r²SCAN": 0.31, "HSE06": 0.34, "DD-PBE0": 0.35, "HISS": 0.4, "HSE06, relaxed": 0.34}, {"member": "cell 4, site 76 (In2Si)", "r²SCAN": 0.68, "HSE06": 0.73, "DD-PBE0": 0.72, "HISS": 0.78, "HSE06, relaxed": 0.73}, {"member": "cell 4, site 80 (In2Si)", "r²SCAN": 0.91, "HSE06": 0.88, "DD-PBE0": 0.86, "HISS": 0.75, "HSE06, relaxed": 0.88}, {"member": "cell 5, site 101 (In2Si)", "note": "Its own metals are In4.", "r²SCAN": 0.33, "HSE06": 0.34, "DD-PBE0": 0.34, "HISS": 0.34, "HSE06, relaxed": 0.35}, {"member": "cell 5, site 121 (In3)", "r²SCAN": 0.46, "HSE06": 0.43, "DD-PBE0": 0.43, "HISS": 0.39}, {"member": "cell 5, site 129 (In2Si)", "r²SCAN": 0.5, "HSE06": 0.66, "DD-PBE0": 0.73, "HISS": 0.99}, {"member": "cell 5, site 87 (In2Si)", "r²SCAN": 0.34, "HSE06": 0.52, "DD-PBE0": 0.55, "HISS": 0.68, "HSE06, relaxed": 0.54}, {"member": "cell 6, site 103 (In3)", "r²SCAN": 0.57, "HSE06": 0.59, "DD-PBE0": 0.59}, {"member": "cell 6, site 119 (In2Si)", "note": "Its own metals are In3.", "HSE06": 0.63, "DD-PBE0": 0.64, "HISS": 0.72, "HSE06, relaxed": 0.59}, {"member": "cell 6, site 67 (In2Si)", "r²SCAN": 0.41, "HSE06": 0.44, "DD-PBE0": 0.44, "HISS": 0.47, "HSE06, relaxed": 0.41}, {"member": "cell 6, site 98 (In3)", "HSE06": 0.44, "DD-PBE0": 0.44, "HISS": 0.45}]}, {"quantity": "the barrier of the lowest hop found at charge 0 (the vacancy moves), in eV", "methods_and_checks": ["Plane-wave PAW DFT, in periodic amorphous cells of 52 to 72 metal atoms that a learned potential quenched and r²SCAN relaxed. r²SCAN found the structures, and the hybrids are single points there. DD-PBE0 has 1/ε∞ of exact exchange, and HISS is a double range-separated hybrid. \"HSE06, relaxed\" is no single point, but has each structure converged again in HSE06. At each charge DFT relaxed starting structures about the site, and for a full shell that stayed there a learned potential proposed more. The lowest form at the site was taken, which needn't be the lowest in the cell. Where hops were searched, it then settled, step by step, into any lower minimum that it reaches with its electrons kept, either over less than 0.2 eV or, if that minimum is no hop away, by a way no higher than its lowest hop. Values are for the settled form unless they say otherwise. A vacancy lies at that O site of the perfect film which is left over when all O are matched to those by the least movement, so it can move while trapped electrons stay on some of the same metals. An ionised one often settles at another site, and its main level then includes that move. Annealing, which wasn't done, would let an ionised one find lower sites and the glass close up further about it, and so raise its levels. Where no other start held two electrons, some moved metals or an O by 1 to 3 Å to make room for them, and how fast such a form arises is unknown. A hop moves an O or H by over 1.5 Å to another site, or changes what an H is bonded to. It keeps any trapped electrons at every minimum and saddle on its way, and in r²SCAN has a barrier back of at least 0.15 eV. Its barrier is r²SCAN's highest saddle over the start, with no zero-point energy or correction for images. Where it has several, those within 0.1 eV of that one were tested too, and some lower ones, as where its prefactor is large. Its rate adds the waiting time over any of them that lengthens the wait by a quarter or more in some method. An untested one may still be the slowest. A rate is along that one way, and counts no time in any minimum but the start. A hop's end may fall further. A single hop may be undone, so these aren't the activation energies of diffusion. A hop is a site's lowest of its sort in r²SCAN, even where the defect would sooner ionise. A site has no value where none of that sort was converged, and may have none where its search suggests a lower one, so those that have one needn't be typical. Nor has it one in a method in which the hop is shallow, with a filled level at its start or a counted saddle over the conduction edge or within 0.3 eV of it. A random sample of defects was repeated, across some tens of amorphous oxides of In or Sn with various other cations. Against the RPA at the same structures, 227 barriers differed by 14% of their mean in r²SCAN, 8% in HSE06, 7% in DD-PBE0 and 18% in HISS (root mean squares). On average r²SCAN's were 7% lower, and HISS's 7% higher. The following tests are of the same methods in amorphous In–Ga–Zn oxides, and not in this film. Converged again in cells eight times as large, in r²SCAN at the lower cutoff, 61 barriers moved by 0.10 eV (root mean square; 12% of their mean), and most where the defect rearranges the film widely. Nine more had saddles whose filled level lay over r²SCAN's conduction edge or within 0.3 eV of it, and at least four of those ionised. Even with their electrons kept at the defect, the nine fell by 25% on average (17% in HSE06 at those structures), and two by over 75%. Nothing that this method gives for defects in this film has been checked against measurements. Against six measured amorphous oxides with Sn or Mg, HSE06's gaps were on average 31% too narrow, and HISS's and DD-PBE0's 12 and 15% off (root mean squares). What follows is of the same method in oxides of In, Ga and Zn alone. We found no measured barrier or rate that is known to be this defect's, so these values are unchecked. Models of films' anneals and transistors' drift that were built on like calculations have missed their tests against measurements."], "members": [{"member": "cell 1, site 109 (In4)", "note": "In r²SCAN it would probably ionise first.", "DD-PBE0": 1.83}, {"member": "cell 1, site 111 (In4)", "note": "In r²SCAN it would probably ionise first.", "HSE06": 1.09, "DD-PBE0": 1.07, "HISS": 0.98, "HSE06, relaxed": 1.0}, {"member": "cell 1, site 67 (In2Si)", "note": "In r²SCAN it would probably ionise first.", "r²SCAN": 1.69, "HSE06": 1.76, "DD-PBE0": 1.81, "HISS": 1.99, "HSE06, relaxed": 1.75}, {"member": "cell 2, site 101 (In2Si)", "note": "Its defect led to a lower form of the cell. In r²SCAN it would probably ionise first.", "DD-PBE0": 2.23, "HISS": 2.64, "HSE06, relaxed": 2.08}, {"member": "cell 3, site 143 (In4)", "note": "In r²SCAN it would probably ionise first.", "HSE06": 1.7, "DD-PBE0": 1.77, "HISS": 1.92, "HSE06, relaxed": 1.73}, {"member": "cell 3, site 75 (In4)", "note": "In r²SCAN it would probably ionise first.", "DD-PBE0": 0.82}, {"member": "cell 4, site 118 (In4)", "note": "In r²SCAN it would probably ionise first.", "DD-PBE0": 1.31}, {"member": "cell 4, site 76 (In2Si)", "note": "In r²SCAN it would probably ionise first.", "r²SCAN": 1.79, "HSE06": 1.92, "DD-PBE0": 1.97, "HISS": 2.18, "HSE06, relaxed": 1.96}, {"member": "cell 4, site 80 (In2Si)", "r²SCAN": 0.31, "HSE06": 0.36, "DD-PBE0": 0.36, "HISS": 0.36, "HSE06, relaxed": 0.39}, {"member": "cell 5, site 101 (In2Si)", "note": "In r²SCAN it would probably ionise first.", "r²SCAN": 2.16, "HSE06": 2.28, "DD-PBE0": 2.29, "HISS": 2.44, "HSE06, relaxed": 2.27}, {"member": "cell 5, site 121 (In3)", "note": "In r²SCAN it would probably ionise first.", "HSE06": 1.42, "DD-PBE0": 1.46, "HISS": 1.53, "HSE06, relaxed": 1.42}, {"member": "cell 5, site 87 (In2Si)", "note": "In r²SCAN it would probably ionise first.", "r²SCAN": 1.04, "HSE06": 1.08, "DD-PBE0": 1.13, "HISS": 1.31, "HSE06, relaxed": 1.08}, {"member": "cell 6, site 103 (In3)", "HSE06": 0.7, "DD-PBE0": 0.74, "HISS": 0.86}, {"member": "cell 6, site 119 (In2Si)", "DD-PBE0": 1.11}, {"member": "cell 6, site 67 (In2Si)", "note": "In r²SCAN it would probably ionise first.", "HSE06": 2.03, "DD-PBE0": 2.12, "HISS": 2.41, "HSE06, relaxed": 2.04}], "agreement": {"margin": 0.05, "all methods": {"on_each_member's_sign": {"agree": 11, "disagree": 0}, "on_each_pair's_order": {"agree": 50, "disagree": 1, "too_close_to_tell": 4}}, "HISS against DD-PBE0": {"on_each_member's_sign": {"agree": 11, "disagree": 0}, "on_each_pair's_order": {"agree": 52, "disagree": 1, "too_close_to_tell": 2}, "mean_difference": 0.152, "mean_absolute_difference_as_percent_of_the_mean_size": 10.9, "mean_absolute_difference_in_changes_between_members_as_percent_of_their_mean_size": 20.3}, "HSE06 against DD-PBE0": {"on_each_member's_sign": {"agree": 10, "disagree": 0}, "on_each_pair's_order": {"agree": 43, "disagree": 0, "too_close_to_tell": 2}, "mean_difference": -0.038, "mean_absolute_difference_as_percent_of_the_mean_size": 2.9, "mean_absolute_difference_in_changes_between_members_as_percent_of_their_mean_size": 5.1}, "HSE06, relaxed against DD-PBE0": {"on_each_member's_sign": {"agree": 10, "disagree": 0}, "on_each_pair's_order": {"agree": 43, "disagree": 0, "too_close_to_tell": 2}, "mean_difference": -0.049, "mean_absolute_difference_as_percent_of_the_mean_size": 3.4, "mean_absolute_difference_in_changes_between_members_as_percent_of_their_mean_size": 7.6}, "r²SCAN against DD-PBE0": {"on_each_member's_sign": {"agree": 5, "disagree": 0}, "on_each_pair's_order": {"agree": 10, "disagree": 0}, "mean_difference": -0.114, "mean_absolute_difference_as_percent_of_the_mean_size": 7.5, "mean_absolute_difference_in_changes_between_members_as_percent_of_their_mean_size": 6.4}}}]}